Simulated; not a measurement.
{"formula": "Mg2SiO4", "space_group": "Pnma", "property": "relaxed structure and ground state", "method": {"name": "optB88-vdW", "program": "VASP 6.6.1", "in_general": "The crystal is relaxed with density functional theory in VASP, a plane-wave PAW code, using optB88-vdW, a nonlocal van der Waals functional, with spin. DFT starts from a learned potential's guess (PET-MAD or PET-OMat) where that lies near the starting structure, and from the starting structure too where the guess goes far. A few collinear magnetic orders are tried wherever a moment survives, and the relaxation keeps the starting symmetry unless such an order lowers it. All this is at 0 K, for perfectly ordered crystals, without zero-point energy, spin–orbit coupling or a Hubbard U. VASP gives the energies, forces and stresses, and our own optimiser moves the atoms and the cell, with the stress corrected for the finite cutoff."}, "structure": {"cell": {"a": 10.239, "b": 6.007, "c": 4.785}, "sites": [["Mg", "4a", 0, 0, 0], ["Mg", "4c", 0.2228, 0.25, 0.4912], ["Si", "4c", 0.406, 0.25, 0.9267], ["O", "4c", 0.0537, 0.25, 0.7226], ["O", "4c", 0.4084, 0.25, 0.267], ["O", "8d", 0.1632, 0.5321, 0.276]], "relaxed_in": "optB88-vdW", "starting_structure": "a measured one from the Crystallography Open Database", "before_relaxation": {"space_group": "Pnma", "cell": {"a": 10.201, "b": 5.983, "c": 4.755}, "sites": [["Mg", "4a", 0, 0, 0], ["Mg", "4c", 0.2227, 0.25, 0.4915], ["Si", "4c", 0.406, 0.25, 0.9264], ["O", "4c", 0.0531, 0.25, 0.7211], ["O", "4c", 0.4084, 0.25, 0.2653], ["O", "8d", 0.1627, 0.5332, 0.2778]]}}, "values": {"volume_Å3_per_atom": 10.51, "density_g_per_cm3": 3.18, "formation_energy_eV_per_atom": -3.08, "band_gap_eV": 4.85, "least_direct_gap_eV": 4.85, "magnetic_order": "none"}, "measured": ["Measured at an unlisted temperature: a = 10.201 Å, b = 5.983 Å and c = 4.755 Å (Yamazaki and Toraya, Journal of Applied Crystallography, 1999; COD 9014297). The relaxed volume is 1.4% larger. In the measured cell, the relaxed fractional coordinates put every atom within 0.02 Å of its measured place."], "notes_on_the_results": {"notes": ["Relaxed Mg₂SiO₄: space group Pnma, 28 atoms in the primitive cell, 10.51 Å³ per atom, 3.18 g/cm³", "Neighbours: Mg1 has 6 O (2 at 2.08, 2 at 2.09 and 2 at 2.14 Å) [MgO₆ octahedron, angles 75 to 105°]. Mg2 has 6 O at 2.05 to 2.22 Å [MgO₆ octahedron, angles 72 to 110°]. Si has 4 O (1 at 1.63, 2 at 1.65 and 1 at 1.67 Å) [SiO₄ tetrahedron, angles 102 to 116°]. O1 has 1 Si at 1.67 Å and 3 Mg (1 at 2.05 and 2 at 2.08 Å). O2 has 1 Si at 1.63 Å and 3 Mg (2 at 2.09 and 1 at 2.18 Å). O3 has 1 Si at 1.65 Å and 3 Mg (1 at 2.07, 1 at 2.14 and 1 at 2.22 Å). The shortest Mg–Si distance is 2.71 Å, Mg–Mg 3.00 Å and Si–Si 3.64 Å.", "Formation energy: −3.080 eV per atom, from hcp Mg (space group P6_3/mmc), Si (space group Fd-3m) and O₂ molecules.", "Magnetism: no moments survive from a start with parallel spins.", "Band gap (optB88-vdW): 4.85 eV, direct, at Γ."]}, "run_times": {"this_calculation": ["VASP, optB88-vdW single point, 2 runs (28 atoms): 83 s (18 k-points, spin-polarised, light settings) and 2.0 min (105 k-points) on 32 vCPUs.", "The learned potential PET-OMat, finite-difference Hessian to precondition DFT's relaxation (28 atoms): 10 s on 4 vCPUs (AMD EPYC).", "VASP, optB88-vdW relaxation (28 atoms, 18 k-points, 3 steps): 2.2 min on 32 vCPUs (Intel Xeon).", "VASP, optB88-vdW single point with band energies (28 atoms, 36 k-points, bands at 76 k-points): 4.3 min on 32 vCPUs (Intel Xeon).", "Together these used 5.2 vCPU-hours."]}}